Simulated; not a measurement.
{"formula": "Cs3Bi2Cl9", "space_group": "P-3m1", "property": "orbital make-up of the electronic states", "method": {"name": "r²SCAN+rVV10, with Löwdin's projections of the states", "program": "our DFT code", "known_error": "In our tests on 61 crystals, our DFT code and VASP agreed within 0.05 eV on a centre and 1 point on a share nine times in ten, but another choice of orbitals often changes a share by 10 to 60% of itself, and typically moves a centre by 0.1 eV, or by 0.3 for an early metal's d and 0.7 for a metal's p."}, "notes": ["Our DFT code projects the states on free atoms' orbitals, made orthogonal by Löwdin's method, and our own script averages over energy, so counts and shares are approximate.", "A shell's centre is the mean energy of the middle 80% of its filled states, over all its element's atoms, and its marks are the means around their 10% and 90% points. Its count includes its share of the bonds, so a formally empty shell has one too.", "Energies are from the valence-band top, and states are counted down to −17 eV. A shell may have gaps between its marks, so its centre is a mean and needn't be a level. Weight in a distant band can pull a mark far out, and the centre too.", "The shares of the highest filled and the lowest empty state are means over any states that are degenerate with them. Those within 0.3 eV can differ, since a flatter band nearby can outweigh that state.", "The rest of the states lies in shells that aren't named, such as most elements' outer s, or in no orbital, as between the atoms. Most metals' empty p shells aren't projected on, so their neighbours' counts and shares take in part of that weight.", "The empty d shell of Cs isn't projected on, so the other atoms' shares take in part of that weight.", "These states are calculated without spin–orbit coupling, which would split Bi 6p and Cs 5p.", "The remaining notes are on the crystal's structure and ground state.", "Without spin–orbit coupling, the gap in r²SCAN+rVV10 of a compound of Pb, Bi or Po can be far wider than the real one, as it is in PbTe and Bi₂Te₃.", "With spin–orbit coupling a gap in r²SCAN+rVV10 is usually too narrow, so it needn't be nearer the real one than the gap without."], "values": {"filled_shells": {"Cs 5p": {"electrons_per_atom": 6.0, "centre_eV": -6.87, "lower_mark_eV": -7.0, "upper_mark_eV": -6.8}, "Bi 6s": {"electrons_per_atom": 1.9, "centre_eV": -9.1, "lower_mark_eV": -13.8, "upper_mark_eV": -1.2}, "Bi 6p": {"electrons_per_atom": 1.9, "centre_eV": null, "lower_mark_eV": null, "upper_mark_eV": -2.5}, "Cl 3p": {"electrons_per_atom": 5.5, "centre_eV": -1.95, "lower_mark_eV": -3.6, "upper_mark_eV": -1.1}}, "shares_within_0.3_eV_of_the_valence_band_top_percent": {"Cl 3p": 79, "Bi 6s": 18, "Bi 6p": 1, "the rest": 1}, "shares_within_0.3_eV_of_the_conduction_band_bottom_percent": {"Bi 6p": 67, "Cl 3p": 21, "Bi 6s": 1, "the rest": 12}, "shares_of_the_highest_filled_state_percent": {"Cl 3p": 79, "Bi 6s": 20, "the rest": 1}, "shares_of_the_lowest_empty_state_percent": {"Bi 6p": 67, "Cl 3p": 19, "Bi 6s": 1, "the rest": 13}}, "structure": {"cell": {"a": 7.546, "c": 9.373}, "sites": [["Cs", "1a", 0, 0, 0], ["Cs", "2d", "1/3", "2/3", 0.339], ["Bi", "2d", "1/3", "2/3", 0.8084], ["Cl", "3e", 0.5, 0, 0], ["Cl", "6i", 0.1663, 0.8337, 0.661]], "relaxed_in": "r²SCAN+rVV10", "starting_structure": "a calculated one from the Materials Project"}, "ground_state": {"method": "r²SCAN+rVV10", "program": "our DFT code", "energy_above_hull_meV_per_atom": 0, "magnetic_order": "none"}, "notes_on_the_results": {"notes": ["Part of Bi 6p lies far down, among the s bands, which pull its lower mark down to −14.4 eV, and can pull its centre too, which comes out at −5.08 eV, so neither is given as a value.", "The highest energy at which Cs 5p holds most of the states is −6.73 eV, and the next band begins 2.40 eV above that.", "The remaining notes are on the crystal's structure and ground state.", "The crystal's relaxation began in space group P321 with 14 atoms in the primitive cell, and ended within 0.03 Å of the higher symmetry of space group P-3m1."]}, "run_times": {"this_property": ["Our DFT code, r²SCAN+rVV10 single point with density of states (14 atoms, 48 k-points, 486-point k-mesh for the density of states): 37 s on 16 vCPUs (AMD EPYC)."]}}